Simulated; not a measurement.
{"formula": "UTiNb2O10", "space_group": "Fddd", "property": "Bader charges", "method": {"name": "r²SCAN, with Bader's analysis of the density", "program": "our DFT code", "known_error": "In our tests on over 100 crystals, our DFT code's and VASP's mean charges of an element differed by 0.01 e in the median, and by about 0.3 e at most, in perchlorates, where our DFT code's match a calculation with all the electrons."}, "notes": ["Sites are numbered by element in the order of the structure's list, and are given only where an element's atoms differ by 0.05 e or more.", "A Bader charge is not an oxidation state: in a salt it's usually smaller, and in an alloy it also counts how the atoms share the space.", "Our own script averages the atoms' charges, and gives any maximum of the density on a bond between two like atoms of a non-metal or metalloid to those atoms.", "The values leave out spin–orbit coupling.", "The remaining notes are on the crystal's structure and ground state.", "Where empty 5f levels set the gap, that in r²SCAN can be far narrower than a hybrid functional's, and we haven't tested it against measurement.", "With spin–orbit coupling a gap in r²SCAN is usually too narrow, so it needn't be nearer the real one than the gap without."], "values": {"mean_charges_e": {"U": 3.06, "Ti": 2.42, "Nb": 2.86, "O": -1.12}, "charges_of_unlike_sites_e": {"O1": -1.21, "O2": -0.92, "O3": -1.09, "O4": -1.19}, "mean_basin_volumes_Å3": {"U": 14.8, "Ti": 6.7, "Nb": 9.8, "O": 15.0}}, "structure": {"origin_choice": 2, "cell": {"a": 7.239, "b": 12.479, "c": 16.902}, "sites": [["U", "8a", 0.125, 0.125, 0.125], ["Ti", "8b", 0.125, 0.125, 0.625], ["Nb", "16g", 0.125, 0.125, 0.4029], ["O", "16f", 0.125, 0.3289, 0.125], ["O", "16g", 0.125, 0.125, 0.0197], ["O", "16g", 0.125, 0.125, 0.5085], ["O", "32h", 0.0746, 0.2735, 0.8744]], "relaxed_in": "r²SCAN", "starting_structure": "a calculated one from the Materials Project"}, "ground_state": {"method": "r²SCAN", "program": "our DFT code", "energy_above_hull_meV_per_atom": 0, "magnetic_order": "none"}, "run_times": {"this_property": ["Our DFT code, r²SCAN single point with Bader charges (28 atoms, 5×5×5 k-mesh): 16 s on 16 vCPUs (AMD EPYC)."]}}